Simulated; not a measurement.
{"formula": "NaCuZrTe2S", "space_group": "C2/m", "property": "orbital make-up of the electronic states", "method": {"name": "r²SCAN, with Löwdin's projections of the states", "program": "our DFT code", "known_error": "In our tests on 61 crystals, our DFT code and VASP agreed within 0.05 eV on a centre and 1 point on a share nine times in ten, but another choice of orbitals often changes a share by 10 to 60% of itself, and typically moves a centre by 0.1 eV, or by 0.3 for an early metal's d and 0.7 for a metal's p."}, "notes": ["Our DFT code projects the states on free atoms' orbitals, made orthogonal by Löwdin's method, and our own script averages over energy, so counts and shares are approximate.", "A shell's centre is the mean energy of the middle 80% of its filled states, over all its element's atoms, and its marks are the means around their 10% and 90% points. Its count includes its share of the bonds, so a formally empty shell has one too.", "Energies are from the Fermi level, and states are counted down to −12 eV, or −17 for Zr 4d, Te 5s, Te 5p and S 3p. A shell may have gaps between its marks, so its centre is a mean and needn't be a level. Weight in a distant band can pull a mark far out, and the centre too.", "Densities of states are of both spins, and are converged to about 5%, except beside narrow peaks and in dips. Those at the Fermi level are averaged over about 0.1 eV, so beside a steep edge they take in its tail.", "The rest of the states lies in shells that aren't named, such as most elements' outer s, or in no orbital, as between the atoms. Most metals' empty p shells aren't projected on, so their neighbours' counts and shares take in part of that weight.", "These states are calculated without spin–orbit coupling, which would split Te 5p.", "The remaining notes are on the crystal's structure and ground state.", "r²SCAN puts Cu's and Ag's filled d levels too high, so such a compound's gap is typically 0.6 to 1.1 eV too narrow, and can close."], "structure": {"cell": {"a": 14.184, "b": 3.901, "c": 10.645, "beta": 94.11}, "sites": [["Na", "4i", 0.2319, 0, 0.3194], ["Cu", "4i", 0.4693, 0, 0.7399], ["Zr", "2a", 0, 0, 0], ["Zr", "2c", 0, 0, 0.5], ["Te", "4i", 0.0905, 0, 0.7567], ["Te", "4i", 0.3578, 0, 0.919], ["S", "4i", 0.3841, 0, 0.5492]], "relaxed_in": "r²SCAN", "starting_structure": "a calculated one from the Open Quantum Materials Database"}, "values": {"filled_shells": {"Cu 3d": {"electrons_per_atom": 9.7, "centre_eV": -3.18, "lower_mark_eV": -4.4, "upper_mark_eV": -1.8}, "Zr 4d": {"electrons_per_atom": 2.8, "centre_eV": null, "lower_mark_eV": null, "upper_mark_eV": -1.4}, "Te 5s": {"electrons_per_atom": 1.8, "centre_eV": -11.67, "lower_mark_eV": -12.3, "upper_mark_eV": -8.6}, "Te 5p": {"electrons_per_atom": 4.6, "centre_eV": -3.17, "lower_mark_eV": -5.1, "upper_mark_eV": -1.2}, "S 3p": {"electrons_per_atom": 4.9, "centre_eV": -4.31, "lower_mark_eV": -5.6, "upper_mark_eV": -2.2}}, "states_at_the_fermi_level_per_eV_per_atom": 0.11, "mean_states_per_eV_per_atom_in_ranges_from_the_fermi_level": {"−1.5 to 0 eV": 0.29, "−0.3 to 0 eV": 0.064, "0 to 0.3 eV": 0.19, "0 to 1.5 eV": 0.57}, "shares_at_the_fermi_level_percent": {"Zr 4d": 67, "Te 5p": 16, "S 3p": 5, "Cu 3d": 3, "the rest": 7}, "states_at_the_fermi_level_per_eV_per_atom_of_its_element": {"Cu 3d": 0.023, "Zr 4d": 0.46, "Te 5s": 0.002, "Te 5p": 0.056, "S 3p": 0.037}}, "ground_state": {"method": "r²SCAN", "program": "our DFT code", "energy_above_hull_meV_per_atom": 30, "magnetic_order": "none"}, "notes_on_the_results": {"notes": ["Part of Zr 4d lies far down, among the s bands, which pull its lower mark down to −8.7 eV, and can pull its centre too, which comes out at −3.60 eV, so neither is given as a value.", "Within 1.5 eV of the Fermi level the density of states, per eV and atom and averaged over about 0.1 eV, is highest (1.03) at +1.00 eV. Within 1.5 eV of the Fermi level it is lowest (0.059) at −0.35 eV."]}, "run_times": {"this_property": ["Our DFT code, r²SCAN single point with density of states (12 atoms, 400 k-points, 2,268-point k-mesh for the density of states): 3.5 min on 16 vCPUs (Intel Xeon)."]}}